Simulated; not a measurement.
{"formula": "ZnGaAlO4", "space_group": "Imma", "property": "dielectric response", "method": {"name": "r²SCAN perturbation theory, at 0 K", "program": "dft", "known_error": "In our tests against measurements, in r²SCAN, electronic permittivities of main-group and closed-shell compounds were typically 4% too high (65 crystals), and static ones under 20 were 4% off (85, mostly measured at room temperature)."}, "notes": ["The indices and the reflectance, at normal incidence, hold well below the gap and above the vibrations, and the polarisability is by Clausius and Mossotti's relation. A single permittivity is a mean over directions, and the single index and the reflectance follow from the mean electronic permittivity. The principal indices are listed lowest first, and the birefringence is their spread.", "Tensors have x along a and y in the plane of a and b, and a Born tensor is that of the atom at its site's listed position, with a row for each direction of the field. An element's sites are numbered in the structure's order.", "The listed frequencies are harmonic, at Γ and transverse, with each degenerate set given once. Stability away from Γ wasn't calculated.", "The remaining notes are on the crystal's structure and ground state.", "The gap in r²SCAN is typically 20 to 30% too narrow, by our tests."], "structure": {"cell": {"a": 5.76, "b": 5.835, "c": 8.22}, "sites": [["Zn", "4e", 0, 0.25, 0.6266], ["Ga", "4a", 0, 0, 0], ["Al", "4c", 0.25, 0.25, 0.25], ["O", "8h", 0, 0.0309, 0.2414], ["O", "8i", 0.2298, 0.25, 0.0176]], "relaxed_in": "r²SCAN", "starting_structure": "a calculated one from the Alexandria database"}, "values": {"static_permittivity": 9.59, "electronic_permittivity": 3.53, "ionic_permittivity": 6.06, "refractive_index": 1.88, "principal_refractive_indices": [1.862, 1.878, 1.895], "birefringence": 0.033, "reflectance_below_the_gap": 0.093, "electronic_polarisability_Å3_per_formula_unit": 7.54, "static_permittivity_tensor": [[9.42, 0, 0], [0, 9.72, 0], [0, 0, 9.63]], "electronic_permittivity_tensor": [[3.47, 0, 0], [0, 3.59, 0], [0, 0, 3.53]], "born_charges_e": [{"site": "Zn", "mean": 2.17, "tensor": [[2.19, 0, 0], [0, 2.14, 0], [0, 0, 2.17]]}, {"site": "Ga", "mean": 3.06, "tensor": [[2.78, 0, 0], [0, 3.35, 0.25], [0, 0.21, 3.06]]}, {"site": "Al", "mean": 2.94, "tensor": [[3.07, 0, 0.36], [0, 2.79, 0], [0.39, 0, 2.96]]}, {"site": "O1", "mean": -2.03, "tensor": [[-1.85, 0, 0], [0, -2.15, 0.19], [0, 0.17, -2.08]]}, {"site": "O2", "mean": -2.06, "tensor": [[-2.17, 0, 0.16], [0, -1.99, 0], [0.18, 0, -2.01]]}], "infrared_active_frequencies_cm-1": [154, 179, 193, 202, 215, 268, 368, 376, 434, 434, 458, 468, 497, 500, 569, 581, 600, 607, 608, 729], "permittivity_that_each_adds": [0.02, 0.1, 0.15, 0.05, 0.28, 0.12, 1.2, 0.97, 0.09, 0.03, 1.49, 0.01, 0.47, 0.4, 0.18, 0.05, 0.3, 0.09, 0.07, 0.0], "other_optical_frequencies_cm-1": [163, 185, 188, 189, 334, 338, 345, 355, 393, 394, 444, 475, 485, 490, 577, 630, 632, 632, 741], "highest_polar_longitudinal_frequency_cm-1": 759}, "ground_state": {"method": "r²SCAN", "program": "dft", "energy_above_hull_meV_per_atom": 7, "magnetic_order": "none"}, "notes_on_the_results": {"notes": ["Of the 6.06 that the ions add to the mean permittivity, 1.49 comes from the vibration at 458 cm⁻¹ (kinetic energy 54% Al and 44% O), 1.20 from that at 368 cm⁻¹ (44% O, 38% Ga and 12% Zn) and 0.97 from that at 376 cm⁻¹ (50% Ga and 33% O). The lowest vibration that adds 0.1 or more is at 179 cm⁻¹ (54% Zn and 37% Ga), and adds 0.10. The polar vibrations' mean frequency, weighted by what each adds and taken over inverse squares, is 367 cm⁻¹.", "The lowest optical vibration's kinetic energy is 80% Ga and 12% Al, and the highest one's 100% O.", "The structure's symmetry forbids piezoelectricity."]}, "run_times": {"this_property": ["r²SCAN DFPT Γ-point phonons, permittivity and Born charges with their ground state (14 atoms, 4×4×4 k-mesh, 4×4×4 k-mesh for the field's response in a reduced basis): 2.1 min on 16 vCPUs (AMD EPYC)."]}}